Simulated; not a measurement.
{"formula": "Ba2IrNbO6", "space_group": "Fm-3m", "property": "band gap under pressure", "method": {"name": "r²SCAN, from cells of slightly less and more volume with the shape and atoms relaxed, at 0 K", "program": "dft", "known_error": "In our tests of r²SCAN on nine mostly stiff crystals without moments, the gap's dE/d ln V was on average 1.0 eV from the measured one and its dE/dP 7 meV per GPa, though a soft crystal's error per GPa can be many times that."}, "notes": ["The slopes leave out spin–orbit coupling, which can change them.", "The remaining notes are on the crystal's structure and ground state.", "In our tests on compounds of Rh, Ir, Pd, Pt or Au with oxygen or a halogen, the gap in r²SCAN was typically 30 to 50% narrower than HSE06's, which may itself be too wide.", "With spin–orbit coupling a gap in r²SCAN is usually too narrow, so it needn't be nearer the real one than the gap without."], "structure": {"cell": {"a": 8.113}, "sites": [["Ba", "8c", 0.25, 0.25, 0.25], ["Ir", "4a", 0, 0, 0], ["Nb", "4b", 0.5, 0.5, 0.5], ["O", "24e", 0.2542, 0, 0]], "relaxed_in": "r²SCAN", "starting_structure": "a calculated one from the Alexandria database"}, "values": {"gap_slope_with_pressure_meV_per_GPa": 21.9, "gap_slope_with_log_volume_eV": -4.08, "least_direct_gap_slope_with_log_volume_eV": -4.09, "hydrostatic_bulk_modulus_GPa": 186}, "ground_state": {"method": "r²SCAN", "program": "dft", "energy_above_hull_meV_per_atom": 10, "band_gap_eV": 1.7, "band_gap_with_spin_orbit_eV": 1.54, "magnetic_order": "none"}, "notes_on_the_results": {"notes": ["With 2% less and more volume (steps of 0.02 in ln V), and the shape and atoms relaxed, the pressure changes by +3.90 and −3.54 GPa, which is a bulk modulus of 186 GPa.", "The r²SCAN gap changes by +83 meV when squeezed and by −80 meV when stretched, so dE/d ln V is −4.08 eV and dE/dP is 21.9 meV per GPa.", "The gap stays direct, so the least direct gap has nearly the same slope."]}, "run_times": {"this_property": ["r²SCAN relaxation in a fixed cell, 3 runs (10 atoms, 7×7×7 k-mesh): from 10 s (1 step) to 14 s (3 steps) on 4 vCPUs (AMD EPYC), summing to 38 s.", "r²SCAN single point with band energies, 3 runs (10 atoms, 4×4×4 k-mesh, bands at 23 k-points): 7 to 8 s each on 4 vCPUs (AMD EPYC), summing to 23 s.", "Together these used 4.1 vCPU-minutes."]}}